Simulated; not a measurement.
{"formula": "Na2BeB2O5", "space_group": "C2/c", "property": "effective masses", "method": {"name": "r²SCAN without spin–orbit coupling or phonons, as the bare bands' conductivity masses, averaged over each edge's carriers at 300 K", "program": "The DFT code and BoltzTraP2 26.3.1", "known_error": "We have no test on bands as narrow as its holes', whose masses depend strongly on the functional, and whose real carriers often hop as small polarons, while in our tests the electrons' masses of 12 semiconductors were 8% off HSE06's."}, "notes": ["A carrier's mass is the harmonic mean over directions.", "The distance to the next band is the least at one k-point, among the states within 0.1 eV of the edge.", "Coordinates of k are in the reciprocal axes of the conventional cell.", "The remaining notes are on the crystal's structure and ground state.", "The gap in r²SCAN is typically 20 to 30% too narrow, by our tests."], "structure": {"cell": {"a": 5.782, "b": 8.143, "c": 8.868, "beta": 100.28}, "sites": [["Na", "8f", 0.0148, 0.1948, 0.0749], ["Be", "4e", 0, 0.7904, 0.25], ["B", "8f", 0.1652, 0.4928, 0.6768], ["O", "4e", 0, 0.4267, 0.25], ["O", "8f", 0.1559, 0.3277, 0.6588], ["O", "8f", 0.1697, 0.0888, 0.8722]], "relaxed_in": "r²SCAN", "starting_structure": "a measured one from the Crystallography Open Database"}, "values": {"electron_mass_mₑ": 0.56, "electron_masses_by_direction_mₑ": {"along [101]": 0.46, "at 24° from [10−1]": 0.58, "along b": 0.7}, "electron_density_of_states_mass_mₑ": 0.56, "effective_density_of_conduction_states_at_300_K_per_cm3": 1.1e+19, "conduction_bottom_at": "Γ", "distance_to_the_next_conduction_band_eV": 1.65, "hole_mass_mₑ": 8.3, "hole_masses_by_direction_mₑ": {"at 4° from the normal to the bc plane": 4.6, "along b": 11, "at 4° from c": 20}, "hole_density_of_states_mass_mₑ": 14, "effective_density_of_valence_states_at_300_K_per_cm3": 1.3e+21, "valence_top_at": "near k = (0.16, 0, 0.43)", "distance_to_the_next_valence_band_eV": 0.0}, "ground_state": {"method": "r²SCAN", "program": "dft", "energy_above_hull_meV_per_atom": 0, "magnetic_order": "none"}, "run_times": {"this_property": ["r²SCAN single point with band energies, 5 runs (20 atoms, 42 k-points): from 11 s (bands at 77 k-points) to 14 s (bands at 320 k-points) on 16 vCPUs (AMD EPYC), summing to 63 s.", "r²SCAN single point with band energies (20 atoms, 42 k-points, bands at 1 k-point): 7 s on 4 vCPUs (AMD EPYC).", "BoltzTraP2, band interpolation and Boltzmann transport (20 atoms, 7 bands, 570 irreducible k-points): 7 s on 4 vCPUs (AMD EPYC).", "Together these used 18 vCPU-minutes."]}}